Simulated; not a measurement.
{"formula": "Sr2Zn3In4Sn", "space_group": "P-4m2", "property": "orbital make-up of the electronic states", "method": {"name": "r²SCAN, with Löwdin's projections of the states", "program": "our DFT code", "known_error": "In our tests on 61 crystals, our DFT code and VASP agreed within 0.05 eV on a centre and 1 point on a share nine times in ten, but another choice of orbitals often changes a share by 10 to 60% of itself, and typically moves a centre by 0.1 eV, or by 0.3 for an early metal's d and 0.7 for a metal's p."}, "notes": ["Our DFT code projects the states on free atoms' orbitals, made orthogonal by Löwdin's method, and our own script averages over energy, so counts and shares are approximate.", "A shell's centre is the mean energy of the middle 80% of its filled states, over all its element's atoms, and its marks are the means around their 10% and 90% points. Its count includes its share of the bonds, so a formally empty shell has one too.", "In our tests against measurement (in arXiv:1505.05245 and arXiv:2007.11150), r²SCAN put the d states of Zn and Cd 1.6 to 3.2 eV too high.", "Energies are from the Fermi level, and states are counted down to −17 eV. A shell may have gaps between its marks, so its centre is a mean and needn't be a level. Weight in a distant band can pull a mark far out, and the centre too.", "Densities of states are of both spins, and are converged to about 5%, except beside narrow peaks and in dips. Those at the Fermi level are averaged over about 0.1 eV, so beside a steep edge they take in its tail.", "The rest of the states lies in shells that aren't named, such as most elements' outer s, or in no orbital, as between the atoms. Most metals' empty p shells aren't projected on, so their neighbours' counts and shares take in part of that weight.", "The empty d shell of Sr is projected on for the shares, and not for the counts.", "The d shell of Sr is wide enough to take in part of the neighbours' states, so its weight at the Fermi level can be too high.", "These states are calculated without spin–orbit coupling, which would split In 5p and Sn 5p."], "structure": {"cell": {"a": 4.583, "c": 11.933}, "sites": [["Sr", "2g", 0, 0.5, 0.2587], ["Zn", "1a", 0, 0, 0], ["Zn", "2g", 0, 0.5, 0.6327], ["In", "1c", 0.5, 0.5, 0.5], ["In", "1d", 0, 0, 0.5], ["In", "2g", 0, 0.5, 0.8531], ["Sn", "1b", 0.5, 0.5, 0]], "relaxed_in": "r²SCAN", "starting_structure": "a calculated one from the Alexandria database"}, "values": {"filled_shells": {"Zn 3d": {"electrons_per_atom": 10.0, "centre_eV": -7.57, "lower_mark_eV": -7.8, "upper_mark_eV": -7.4}, "In 5s": {"electrons_per_atom": 1.4, "centre_eV": -5.68, "lower_mark_eV": -8.8, "upper_mark_eV": -2.0}, "In 5p": {"electrons_per_atom": 2.8, "centre_eV": -2.64, "lower_mark_eV": -6.9, "upper_mark_eV": -0.5}, "Sn 5s": {"electrons_per_atom": 1.4, "centre_eV": -7.71, "lower_mark_eV": -9.8, "upper_mark_eV": -2.9}, "Sn 5p": {"electrons_per_atom": 2.9, "centre_eV": -3.38, "lower_mark_eV": -7.1, "upper_mark_eV": -1.0}}, "states_at_the_fermi_level_per_eV_per_atom": 0.25, "mean_states_per_eV_per_atom_in_ranges_from_the_fermi_level": {"−1.5 to 0 eV": 0.42, "−0.3 to 0 eV": 0.33, "0 to 0.3 eV": 0.25, "0 to 1.5 eV": 0.33}, "shares_at_the_fermi_level_percent": {"In 5p": 47, "Sr 4d": 21, "Sn 5p": 8, "In 5s": 5, "Sn 5s": 2, "Zn 3d": 1, "the rest": 16}, "states_at_the_fermi_level_per_eV_per_atom_of_its_element": {"Sr 4d": 0.27, "Zn 3d": 0.007, "In 5s": 0.032, "In 5p": 0.29, "Sn 5s": 0.055, "Sn 5p": 0.2}}, "ground_state": {"method": "r²SCAN", "program": "our DFT code", "energy_above_hull_meV_per_atom": 51, "magnetic_order": "none"}, "notes_on_the_results": {"notes": ["Within 1.5 eV of the Fermi level the density of states, per eV and atom and averaged over about 0.1 eV, is highest (0.59) at +1.25 eV. Within 1.5 eV of the Fermi level it is lowest (0.18) at +0.80 eV."]}, "run_times": {"this_property": ["Our DFT code, r²SCAN single point with density of states, 2 runs (10 atoms, 192 k-points, 1,176-point k-mesh for the density of states): 33 to 36 s each on 16 vCPUs (AMD EPYC).", "Of these, the runs added for the analysis of the shells (methods run: r²SCAN) used 9.6 vCPU-minutes.", "Of these, the runs added for the analysis of the Fermi level (methods run: r²SCAN) used 8.8 vCPU-minutes.", "A calculation may also rest on runs that weren't added for it."]}}